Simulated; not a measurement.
{"series": "Wet etching by HF, with 3 further water molecules: Si–OH, with OH or F on the centre", "what_changes": "the number of F groups on the centre", "about": "These values are gathered from the members' own records, and the series may have further members that aren't given here. A pair of members is compared in the methods that have both. The methods disagree on it if two put it in opposite orders, each by more than any stated margin, and it's otherwise too close to tell if one is within that margin. Signs are counted likewise. A percentage is null where the mean size is within the margin. Agreement between methods doesn't show that they're right.", "quantities": [{"quantity": "the free-energy barrier at 25 °C, in kJ/mol, as the largest rise from the separate reactants, their complex or an intermediate", "methods_and_checks": ["Each cluster is a free molecule, whose name gives the bond that breaks after a dash, or as atoms 1 and 2 of its SMILES, and one step's rate isn't a film's etch rate. The functionals' values are def2-TZVPD single points by PySCF 2.15.1, in SMD water unless another continuum is named, on B3LYP-D4's structures, which a learned potential proposed, and with B3LYP-D4's vibrations. Any CCSD(T) is Psi4 1.11's DLPNO, with MP2's correction to the basis limit and ωB97M-V's solvation. The separate reactants are the cluster alone, and the etchant with its waters, each at 1 mol/L but for water, which is pure. Every method's barrier is along the path whose top is the lowest found by ωB97M-V, though it may start from a minimum beside that path, and every method's highest free energy is on that same path, which needn't be the lowest by the other methods. These calculations missed their check against measurements. ωB97M-V's barriers are 13 kJ/mol (17%) off on average for molecules in water, and order 49 of 53 clearly different pairs rightly, but its differences are about as far off as the measured ones are large. Against films' etch rates it's 27 kJ/mol (30%) off for Si, Ge and their compounds, and 44 (54%) too low for metals' oxides. It orders only 24 of 35 clear pairs of films rightly, and wrongly makes nitride faster than silica in dilute HF, and Ge slower than Si in H₂O₂."], "members": [{"member": "Si(OH)₃–OH", "note": "Associative.", "ωB97M-V": 64.0, "PBE0-D3(BJ)": 66.2, "r²SCAN-D4": 57.3, "LC-ωPBE-D3(BJ)": 68.7, "CCSD(T)": 72.3, "ωB97M-V in C-PCM": 70.6}, {"member": "Si(OH)₂F–OH", "note": "Associative.", "ωB97M-V": 39.7, "PBE0-D3(BJ)": 39.8, "r²SCAN-D4": 32.2, "LC-ωPBE-D3(BJ)": 40.8, "CCSD(T)": 48.9, "ωB97M-V in C-PCM": 47.1}, {"member": "Si(OH)F₂–OH", "note": "Associative. Its record lists a doubt.", "ωB97M-V": 30.2, "PBE0-D3(BJ)": 32.3, "r²SCAN-D4": 24.0, "LC-ωPBE-D3(BJ)": 33.2, "CCSD(T)": 38.3, "ωB97M-V in C-PCM": 37.6}], "agreement": {"margin": 4.0, "all methods": {"on_each_member's_sign": {"agree": 3, "disagree": 0}, "on_each_pair's_order": {"agree": 3, "disagree": 0}}, "PBE0-D3(BJ) against ωB97M-V": {"on_each_member's_sign": {"agree": 3, "disagree": 0}, "on_each_pair's_order": {"agree": 3, "disagree": 0}, "mean_difference": 1.47, "mean_absolute_difference_as_percent_of_the_mean_size": 3.3, "mean_absolute_difference_in_changes_between_members_as_percent_of_their_mean_size": 6.2}, "r²SCAN-D4 against ωB97M-V": {"on_each_member's_sign": {"agree": 3, "disagree": 0}, "on_each_pair's_order": {"agree": 3, "disagree": 0}, "mean_difference": -6.8, "mean_absolute_difference_as_percent_of_the_mean_size": 15.2, "mean_absolute_difference_in_changes_between_members_as_percent_of_their_mean_size": 3.8}, "LC-ωPBE-D3(BJ) against ωB97M-V": {"on_each_member's_sign": {"agree": 3, "disagree": 0}, "on_each_pair's_order": {"agree": 3, "disagree": 0}, "mean_difference": 2.93, "mean_absolute_difference_as_percent_of_the_mean_size": 6.6, "mean_absolute_difference_in_changes_between_members_as_percent_of_their_mean_size": 10.7}, "CCSD(T) against ωB97M-V": {"on_each_member's_sign": {"agree": 3, "disagree": 0}, "on_each_pair's_order": {"agree": 3, "disagree": 0}, "mean_difference": 8.53, "mean_absolute_difference_as_percent_of_the_mean_size": 19.1, "mean_absolute_difference_in_changes_between_members_as_percent_of_their_mean_size": 3.3}, "ωB97M-V in C-PCM against ωB97M-V": {"on_each_member's_sign": {"agree": 3, "disagree": 0}, "on_each_pair's_order": {"agree": 3, "disagree": 0}, "mean_difference": 7.13, "mean_absolute_difference_as_percent_of_the_mean_size": 16.0, "mean_absolute_difference_in_changes_between_members_as_percent_of_their_mean_size": 2.4}}}, {"quantity": "the path's highest free energy above the separate reactants at 25 °C, in kJ/mol", "methods_and_checks": ["Each cluster is a free molecule, whose name gives the bond that breaks after a dash, or as atoms 1 and 2 of its SMILES, and one step's rate isn't a film's etch rate. The functionals' values are def2-TZVPD single points by PySCF 2.15.1, in SMD water unless another continuum is named, on B3LYP-D4's structures, which a learned potential proposed, and with B3LYP-D4's vibrations. Any CCSD(T) is Psi4 1.11's DLPNO, with MP2's correction to the basis limit and ωB97M-V's solvation. The separate reactants are the cluster alone, and the etchant with its waters, each at 1 mol/L but for water, which is pure. Every method's barrier is along the path whose top is the lowest found by ωB97M-V, though it may start from a minimum beside that path, and every method's highest free energy is on that same path, which needn't be the lowest by the other methods. These calculations missed their check against measurements. ωB97M-V's barriers are 13 kJ/mol (17%) off on average for molecules in water, and order 49 of 53 clearly different pairs rightly, but its differences are about as far off as the measured ones are large. Against films' etch rates it's 27 kJ/mol (30%) off for Si, Ge and their compounds, and 44 (54%) too low for metals' oxides. It orders only 24 of 35 clear pairs of films rightly, and wrongly makes nitride faster than silica in dilute HF, and Ge slower than Si in H₂O₂."], "members": [{"member": "Si(OH)₃–OH", "ωB97M-V": 64.0, "PBE0-D3(BJ)": 66.2, "r²SCAN-D4": 57.3, "LC-ωPBE-D3(BJ)": 68.7, "CCSD(T)": 72.3, "ωB97M-V in C-PCM": 70.6}, {"member": "Si(OH)₂F–OH", "ωB97M-V": 39.7, "PBE0-D3(BJ)": 39.8, "r²SCAN-D4": 32.2, "LC-ωPBE-D3(BJ)": 40.8, "CCSD(T)": 48.9, "ωB97M-V in C-PCM": 47.1}, {"member": "Si(OH)F₂–OH", "ωB97M-V": 30.2, "PBE0-D3(BJ)": 32.3, "r²SCAN-D4": 24.0, "LC-ωPBE-D3(BJ)": 33.2, "CCSD(T)": 38.3, "ωB97M-V in C-PCM": 37.6}], "agreement": {"margin": 4.0, "all methods": {"on_each_member's_sign": {"agree": 3, "disagree": 0}, "on_each_pair's_order": {"agree": 3, "disagree": 0}}, "PBE0-D3(BJ) against ωB97M-V": {"on_each_member's_sign": {"agree": 3, "disagree": 0}, "on_each_pair's_order": {"agree": 3, "disagree": 0}, "mean_difference": 1.47, "mean_absolute_difference_as_percent_of_the_mean_size": 3.3, "mean_absolute_difference_in_changes_between_members_as_percent_of_their_mean_size": 6.2}, "r²SCAN-D4 against ωB97M-V": {"on_each_member's_sign": {"agree": 3, "disagree": 0}, "on_each_pair's_order": {"agree": 3, "disagree": 0}, "mean_difference": -6.8, "mean_absolute_difference_as_percent_of_the_mean_size": 15.2, "mean_absolute_difference_in_changes_between_members_as_percent_of_their_mean_size": 3.8}, "LC-ωPBE-D3(BJ) against ωB97M-V": {"on_each_member's_sign": {"agree": 3, "disagree": 0}, "on_each_pair's_order": {"agree": 3, "disagree": 0}, "mean_difference": 2.93, "mean_absolute_difference_as_percent_of_the_mean_size": 6.6, "mean_absolute_difference_in_changes_between_members_as_percent_of_their_mean_size": 10.7}, "CCSD(T) against ωB97M-V": {"on_each_member's_sign": {"agree": 3, "disagree": 0}, "on_each_pair's_order": {"agree": 3, "disagree": 0}, "mean_difference": 8.53, "mean_absolute_difference_as_percent_of_the_mean_size": 19.1, "mean_absolute_difference_in_changes_between_members_as_percent_of_their_mean_size": 3.3}, "ωB97M-V in C-PCM against ωB97M-V": {"on_each_member's_sign": {"agree": 3, "disagree": 0}, "on_each_pair's_order": {"agree": 3, "disagree": 0}, "mean_difference": 7.13, "mean_absolute_difference_as_percent_of_the_mean_size": 16.0, "mean_absolute_difference_in_changes_between_members_as_percent_of_their_mean_size": 2.4}}}, {"quantity": "the free energy of the whole reaction with the neutral reagent, between separate molecules with no explicit water at 25 °C, in kJ/mol", "methods_and_checks": ["Each cluster is a free molecule, whose name gives the bond that breaks after a dash, or as atoms 1 and 2 of its SMILES, and one step's rate isn't a film's etch rate. The functionals' values are def2-TZVPD single points by PySCF 2.15.1, in SMD water unless another continuum is named, on B3LYP-D4's structures, which a learned potential proposed, and with B3LYP-D4's vibrations. Any CCSD(T) is Psi4 1.11's DLPNO, with MP2's correction to the basis limit and ωB97M-V's solvation. The separate reactants are the cluster alone, and the etchant with its waters, each at 1 mol/L but for water, which is pure.", "Against eight measured equilibria, ωB97M-V's net reactions are 28 kJ/mol (109%) too favourable for the four in which HF replaces a borate's OH, and 6 (47%) off on average for the rest.", "Against the NBS tables (Wagman et al., J. Phys. Chem. Ref. Data 11, Suppl. 2, 1982), ωB97M-V in SMD hydrates a lone HF 14 kJ/mol (43%) too weakly, and a water 4 kJ/mol (16%) too strongly, which by itself makes the side with HF too high."], "members": [{"member": "Si(OH)₃–OH", "ωB97M-V": -34.2, "PBE0-D3(BJ)": -32.8, "r²SCAN-D4": -36.2, "LC-ωPBE-D3(BJ)": -33.0, "CCSD(T)": -35.1, "ωB97M-V in C-PCM": -31.8}, {"member": "Si(OH)₂F–OH", "ωB97M-V": -28.8, "PBE0-D3(BJ)": -27.6, "r²SCAN-D4": -31.4, "LC-ωPBE-D3(BJ)": -27.3, "CCSD(T)": -30.2, "ωB97M-V in C-PCM": -26.2}, {"member": "Si(OH)F₂–OH", "ωB97M-V": -19.9, "PBE0-D3(BJ)": -18.9, "r²SCAN-D4": -22.8, "LC-ωPBE-D3(BJ)": -18.0, "CCSD(T)": -22.4, "ωB97M-V in C-PCM": -17.2}], "agreement": {"margin": 4.0, "all methods": {"on_each_member's_sign": {"agree": 3, "disagree": 0}, "on_each_pair's_order": {"agree": 3, "disagree": 0}}, "PBE0-D3(BJ) against ωB97M-V": {"on_each_member's_sign": {"agree": 3, "disagree": 0}, "on_each_pair's_order": {"agree": 3, "disagree": 0}, "mean_difference": 1.2, "mean_absolute_difference_as_percent_of_the_mean_size": 4.3, "mean_absolute_difference_in_changes_between_members_as_percent_of_their_mean_size": 2.8}, "r²SCAN-D4 against ωB97M-V": {"on_each_member's_sign": {"agree": 3, "disagree": 0}, "on_each_pair's_order": {"agree": 3, "disagree": 0}, "mean_difference": -2.5, "mean_absolute_difference_as_percent_of_the_mean_size": 9.0, "mean_absolute_difference_in_changes_between_members_as_percent_of_their_mean_size": 6.3}, "LC-ωPBE-D3(BJ) against ωB97M-V": {"on_each_member's_sign": {"agree": 3, "disagree": 0}, "on_each_pair's_order": {"agree": 3, "disagree": 0}, "mean_difference": 1.53, "mean_absolute_difference_as_percent_of_the_mean_size": 5.5, "mean_absolute_difference_in_changes_between_members_as_percent_of_their_mean_size": 4.9}, "CCSD(T) against ωB97M-V": {"on_each_member's_sign": {"agree": 3, "disagree": 0}, "on_each_pair's_order": {"agree": 3, "disagree": 0}, "mean_difference": -1.6, "mean_absolute_difference_as_percent_of_the_mean_size": 5.8, "mean_absolute_difference_in_changes_between_members_as_percent_of_their_mean_size": 11.2}, "ωB97M-V in C-PCM against ωB97M-V": {"on_each_member's_sign": {"agree": 3, "disagree": 0}, "on_each_pair's_order": {"agree": 3, "disagree": 0}, "mean_difference": 2.57, "mean_absolute_difference_as_percent_of_the_mean_size": 9.3, "mean_absolute_difference_in_changes_between_members_as_percent_of_their_mean_size": 2.1}}}]}